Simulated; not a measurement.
{"property": "the formation energy and dipole of a step, from a vicinal face", "crystal": "bcc W", "terrace": "(211)", "step": "the step along [0-11] (that of faces tilted towards (100))", "vicinal_face": "(311)", "PBEsol_sizes_ang": {"terraces' width": 7.29, "step's period": 4.46, "step's height": 1.29}, "series": ["The step along [0-11] (that of faces tilted towards (100)) on W(211), by the terraces' width", "The step along [0-11] (that of faces tilted towards (100)) between (211) terraces, on the (311) faces of bcc crystals, by the crystal"], "method": "Plane-wave PAW DFT in VASP 6.6.1, in r²SCAN+rVV10, PBEsol, RPBE and LDA, with the dataset W_sv (made for PBE), a cutoff of 400 eV and 0.3 eV of first-order Methfessel–Paxton smearing, from which the energies are extrapolated to none. In rVV10, b is 11.95. PBEsol relaxed the atoms, keeping their symmetry, until no force passed 0.007 eV/Å, with rough real-space projectors and 24 k-points in the whole zone. Each method's energy is a single point on that structure, stretched to the method's own bulk lattice, on 128 k-points in PBEsol and as dense a mesh in the others. Each slab's energy includes a small correction for the truncation of its Ewald sum. The runs have no spin. There is no spin–orbit, zero-point or thermal term. No reconstruction was tried, though some real faces and edges have one.", "definitions": "A vicinal face is a regular staircase of terraces and steps, each one layer high. The step's energy is the face's energy less that of its terraces, for each period or length of step, so it includes the steps' interaction at this spacing. The terraces' part is read from a straight line through the energies of relaxed flat slabs of 6 to 20 layers, whose single points have 910 k-points, at as many W atoms for the area projected on the terrace. That fit, and the mean that gives the terrace's work function, weight the thicker slabs more. No rotation maps this terrace onto itself, so of two steps that descend opposite ways along its mirror line, only the sum of the energies is free of convention. Each one's own depends on our counting the terraces' area by perpendicular projection. The dipole is the fall in the work function from the flat terrace's, times the face's area for each period of step and the vacuum's permittivity, and is positive with its positive end outward. Each slab was cut from the bulk crystal with a centre of inversion, so that its two faces are alike, and no atom is held. Lengths are in Å, and atoms are listed from the outermost in. Neighbours are those within 3.28 Å as cut. An atom's move and the mean change in its distances to them are from the slab as cut. Its d centre is the mean energy of its filled d states, relative to the Fermi level.", "known_errors": "This method missed our check against 13 measured step energies, some of which are free energies at high temperature. r²SCAN+rVV10's median error was 17% (PBEsol 11%, LDA 14%, RPBE 41%), within our mark of 20%, but only 61% of clearly different pairs came in the right order, where we asked for 80%. Its eight values on Cu, Ag, Pt and Pb were all within 20%, and two on TiN(100) within 31%. On Nb(110) it was five times the measured value, whose surface probably held oxygen. Its dipoles were 28% under the measured one on Cu(111), and 76% under on Pt(111). In PBEsol tests, steps' energies on Cu(111), Cu(100), Ru(0001), Mo(110) and Ir(111) stayed within ±1.5% in slabs 16 to 24 Å thick. Al's were up to 17% higher at 18 Å than at 24 Å with a denser k-mesh and wider smearing, and their dipoles were up to 3.5 times as large, or of the other sign. From 24 to 36 Å, four of Al's then stayed within ±3%, though their dipoles still moved by 10 to 28%. One on Ir(110) varied by ±9% from 18 to 30 Å, one on Pb(100) by ±10% from 18 to 24 Å, and one on Pb(111) by ±13% from 18 to 36 Å. On wide terraces of Cu and Ag, a k-mesh 1.7 times as dense each way moved them by 1 to 3%. Relaxing in each method moved those on Cu, Ru, Mo and TiN(100) by at most 0.5%. None of 13 steps found a lower structure when shaken in a cell twice as long.", "step_energy_meV_per_period": {"r²SCAN+rVV10": 682, "PBEsol": 626, "RPBE": 583, "LDA": 627}, "step_energy_meV_per_ang": {"r²SCAN+rVV10": 152.3, "PBEsol": 140.2, "RPBE": 128.8, "LDA": 141.0}, "agreement": "The methods agree on its sign, and their range is 16% of their mean.", "changes_in_PBEsol's_energy_per_period_in_numerical_checks": {"a slab about 13 Å thick in place of 18": "+3 meV (1%)", "a k-mesh about 1.25 times as coarse each way": "-1 meV (0%)", "the two flat slabs of the nearest thicknesses in place of the line through all": "-2 meV (0%)"}, "trial_with_spin": "In r²SCAN+rVV10, on the relaxation's k-mesh and begun with 1 μB on each transition-metal atom, the thinner slab kept no moment over 0.05 μB.", "vicinal_face's_surface_energy_J_per_m2": {"r²SCAN+rVV10": 4.359, "PBEsol": 4.055, "RPBE": 3.515, "LDA": 4.112}, "vicinal_face's_work_function_eV": {"r²SCAN+rVV10": 4.18, "PBEsol": 4.18, "RPBE": 3.93, "LDA": 4.38}, "step_dipole_debye_per_period": {"r²SCAN+rVV10": 0.241, "PBEsol": 0.211, "RPBE": 0.229, "LDA": 0.195}, "change_in_PBEsol's_dipole_on_the_thinner_slab": "+0.008 debye (4%)", "in_PBEsol": {"missing_neighbours_per_period_beyond_the_terraces'": 0.67, "estimate_from_the_terrace's_energy_and_square_roots_of_neighbour_counts_meV_per_period": 254, "fall_in_the_step's_energy_by_relaxation_meV_per_period": 58, "slab": {"face": "(311)", "atoms": {"W": 37}, "thickness_in_the_terrace's_layers": 13.9, "cell_ang": [[4.464, 0.0, 0.0], [2.232, 7.403, 0.0], [0.0, 0.0, 29.1]], "upper_face's_atoms_that_lack_neighbours": ["W at 4.46 4.07 22.90; 7 neighbours; moved by +0.00 +0.03 -0.21; bonds -3.4%; d centre -2.10 eV", "W at 4.46 1.43 22.48; 8 neighbours; moved by +0.00 +0.08 -0.16; bonds -2.9%; d centre -2.27 eV", "W at 2.23 6.12 22.08; 10 neighbours; moved by +0.00 +0.07 -0.09; bonds -1.3%; d centre -2.23 eV", "W at 2.23 3.40 21.71; 12 neighbours; moved by +0.00 +0.03 +0.02; bonds -0.8%; d centre -2.74 eV", "W at 2.23 0.68 21.26; 12 neighbours; moved by +0.00 +0.01 +0.05; bonds -0.4%; d centre -2.64 eV", "W at 4.46 5.38 20.76; 13 neighbours; moved by +0.00 +0.00 +0.03; bonds -0.6%; d centre -3.03 eV"]}}, "terrace's_surface_energy_J_per_m2": {"r²SCAN+rVV10": 4.093, "PBEsol": 3.81, "RPBE": 3.29, "LDA": 3.864}, "terrace's_work_function_eV": {"r²SCAN+rVV10": 4.45, "PBEsol": 4.42, "RPBE": 4.19, "LDA": 4.61}, "bulk_lattices_ang": {"r²SCAN+rVV10": {"a": 3.168}, "PBEsol": {"a": 3.156}, "RPBE": {"a": 3.198}, "LDA": {"a": 3.142}}, "run_times": ["r²SCAN+rVV10 fit of a bulk lattice, in VASP (1 atoms): 93 s on 16 vCPUs (AMD EPYC).", "PBEsol fit of a bulk lattice, in VASP (1 atoms): 35 s on 16 vCPUs (AMD EPYC).", "RPBE fit of a bulk lattice, in VASP (1 atoms): 32 s on 16 vCPUs (AMD EPYC).", "LDA fit of a bulk lattice, in VASP (1 atoms): 31 s on 16 vCPUs (AMD EPYC).", "PBEsol relaxation of a slab, in VASP (37 atoms): 717 s on 32 vCPUs (AMD EPYC).", "r²SCAN+rVV10 single point of a slab, in VASP (37 atoms): 2,182 s on 32 vCPUs (AMD EPYC).", "PBEsol relaxation of a slab, in VASP, 16 runs (6 to 27 atoms): 244 to 3,998 s each on 16 vCPUs (AMD EPYC, Intel Xeon).", "r²SCAN+rVV10 single point of a slab, in VASP, 16 runs (6 to 27 atoms): 599 to 5,582 s each on 16 vCPUs (AMD EPYC).", "PBEsol single point of a slab, in VASP, 2 runs (37 atoms): 841 to 1,322 s each on 32 vCPUs (AMD EPYC).", "PBEsol single point of a slab, in VASP, 16 runs (6 to 27 atoms): 238 to 2,689 s each on 16 vCPUs (AMD EPYC).", "RPBE single point of a slab, in VASP (37 atoms): 1,262 s on 32 vCPUs (AMD EPYC).", "RPBE single point of a slab, in VASP, 15 runs (6 to 20 atoms): 147 to 3,346 s each on 16 vCPUs (AMD EPYC, Intel Xeon).", "LDA single point of a slab, in VASP (37 atoms): 1,131 s on 32 vCPUs (AMD EPYC).", "LDA single point of a slab, in VASP, 19 runs (6 to 20 atoms): 195 to 3,162 s each on 16 vCPUs (AMD EPYC, Intel Xeon)."]}